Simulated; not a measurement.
{"material": "amorphous Si₂Ta₂O₉ on 4H-SiC", "family": "amorphous insulators on GaN and silicon carbide", "design": {"channel": "4H-SiC", "host": "Ta", "guest": "Si", "share": 0.5, "nitrogen": 0}, "what": "one periodic stack of amorphous Si₂Ta₂O₉ and 4H-SiC(0001), with two interfaces", "formula": "Ta16C120H24O84Si136", "method": "Quenched from the melt with the learned potential PET-MAD, and partly relaxed in r²SCAN with the channel's inner planes held. The barriers use this stack's line-up, HSE06 edges for the channel, and dielectric-dependent PBE0 edges for the vibrating glass. The channel is two mirrored halves, whose backs are capped with hydrogen and face each other across a gap.", "check_against_measurements": {"summary": "Barriers for holes were compared with 18 photoemission values from three groups, mostly of simple oxides on GaN. A change of insulator within one group's values was 0.63 eV off, against 1.03 eV for predicting no change, but among the metal oxides alone it was hardly better than predicting no change. Barriers for electrons failed the same check (1.6 eV off, no better than no change), and oxynitrides, the interface's own dipole and the other properties are unchecked.", "properties": {"barrier for holes": {"bar": "missed, with an error in a change of 0.63 eV, where 0.5 was allowed and predicting no change gives 1.03", "least_change_taken_as_resolved": "0.65 eV"}}, "failed": {"barrier for electrons": "an error in a change of 1.63 eV, against a bar of 0.50 and 1.60 for predicting no change"}}, "known_limit": "Against 12 measured cases on GaN and SiC, ten of this method's conduction edges were within about 0.8 eV, as often high as low. MgO's was about 3 eV too low, and that of an oxide of Al and Ti 1.5 eV too high. So a change in the barrier for electrons between insulators was no better than predicting none.", "caveats": ["By our own rule, a cell is partly crystallised if its cations' strongest Bragg peak is over half a perfect crystal's. Glassy ones have 0.15 to 0.4 of it, and some lie between.", "The hybrid's gaps of these glasses can miss those of real films by about 2 eV either way. Silica's is 9.9 eV against a measured 8.9 (Afanas'ev and Stesmans, 2000), and MgO's barriers on GaN are 2.3 eV for holes and 0.1 for electrons, against a measured 1.2 and 2.8 (Supardan and colleagues, 2019)."], "against_photoemission": "This very pair wasn't compared. In the check's SiO₂ on 4H-SiC, the insulator's conduction edge over the channel's valence edge is 0.13 eV above one group's measured value, and the barrier for holes is 0.88 eV above one group's measured value. This design may miss by another amount.", "quench_ps": 13.8, "partly_crystallised": false, "strongest_bragg_peak_of_the_cations": 0.211, "barriers_ev": {"electrons": 0.925, "holes": 2.696}, "r2scan_gap_at_one_k_point_ev": 2.593, "largest_force_left_ev_angstrom": 0.068, "structure_from_learned_potential": {"lattice_angstrom": [[9.228, 5.328, 0.0], [-9.228, 5.328, 0.0], [0.0, 0.0, 47.654]], "sites_fractional": [["Si", 0.0032, 0.5031, 0.5735], ["Si", 0.1676, 0.8372, 0.574], ["Si", 0.0004, 0.0072, 0.5765], ["Si", 0.1696, 0.3425, 0.5759], ["Si", 0.3343, 0.6711, 0.5745], ["Si", 0.3352, 0.172, 0.5751], ["Si", 0.5026, 0.5038, 0.5742], ["Si", 0.6776, 0.8422, 0.5788], ["Si", 0.5054, 0.0053, 0.5751], ["Si", 0.6642, 0.3336, 0.5735], ["Si", 0.8393, 0.6699, 0.5753], ["Si", 0.8334, 0.1759, 0.5746], ["C", 0.1682, 0.6714, 0.5607], ["C", 0.3359, 0.0041, 0.5627], ["C", 0.1681, 0.1722, 0.5634], ["C", 0.3366, 0.5048, 0.5617], ["C", 0.5062, 0.8371, 0.5637], ["C", 0.5004, 0.3365, 0.5606], ["C", 0.6718, 0.6725, 0.5637], ["C", 0.8354, 0.007, 0.5628], ["C", 0.6667, 0.1706, 0.5605], ["C", 0.8336, 0.501, 0.5621], ["C", 0.0011, 0.8396, 0.562], ["C", 0.0029, 0.337, 0.5613], ["Si", 0.1669, 0.6674, 0.5218], ["Si", 0.3339, 0.0008, 0.5225], ["Si", 0.1665, 0.1676, 0.5229], ["Si", 0.3336, 0.5004, 0.5222], ["Si", 0.5019, 0.8341, 0.5231], ["Si", 0.4998, 0.3336, 0.5217], ["Si", 0.6677, 0.6684, 0.523], ["Si", 0.8333, 0.0009, 0.5229], ["Si", 0.6666, 0.1672, 0.5217], ["Si", 0.8331, 0.5, 0.5221], ["Si", 0.9998, 0.8346, 0.5224], ["Si", 0.0006, 0.3336, 0.522], ["C", 0.1667, 0.5, 0.5091], ["C", 0.3333, 0.8333, 0.5091], ["C", 0.1667, 1.0, 0.5091], ["C", 0.3333, 0.3333, 0.5091], ["C", 0.5, 0.6667, 0.5091], ["C", 0.5, 0.1667, 0.5091], ["C", 0.6667, 0.5, 0.5091], ["C", 0.8333, 0.8333, 0.5091], ["C", 0.6667, 1.0, 0.5091], ["C", 0.8333, 0.3333, 0.5091], ["C", 0.0, 0.6667, 0.5091], ["C", 0.0, 0.1667, 0.5091], ["Si", 0.1667, 0.5, 0.4694], ["Si", 0.3333, 0.8333, 0.4694], ["Si", 0.1667, 1.0, 0.4694], ["Si", 0.3333, 0.3333, 0.4694], ["Si", 0.5, 0.6667, 0.4694], ["Si", 0.5, 0.1667, 0.4694], ["Si", 0.6667, 0.5, 0.4694], ["Si", 0.8333, 0.8333, 0.4694], ["Si", 0.6667, 1.0, 0.4694], ["Si", 0.8333, 0.3333, 0.4694], ["Si", 0.0, 0.6667, 0.4694], ["Si", 0.0, 0.1667, 0.4694], ["C", 0.1667, 0.6667, 0.4562], ["C", 0.3333, 0.0, 0.4562], ["C", 0.1667, 0.1667, 0.4562], ["C", 0.3333, 0.5, 0.4562], ["C", 0.5, 0.8333, 0.4562], ["C", 0.5, 0.3333, 0.4562], ["C", 0.6667, 0.6667, 0.4562], ["C", 0.8333, 0.0, 0.4562], ["C", 0.6667, 0.1667, 0.4562], ["C", 0.8333, 0.5, 0.4562], ["C", 0.0, 0.8333, 0.4562], ["C", 0.0, 0.3333, 0.4562], ["Si", 0.1667, 0.6667, 0.4165], ["Si", 0.3333, 0.0, 0.4165], ["Si", 0.1667, 0.1667, 0.4165], ["Si", 0.3333, 0.5, 0.4165], ["Si", 0.5, 0.8333, 0.4165], ["Si", 0.5, 0.3333, 0.4165], ["Si", 0.6667, 0.6667, 0.4165], ["Si", 0.8333, 0.0, 0.4165], ["Si", 0.6667, 0.1667, 0.4165], ["Si", 0.8333, 0.5, 0.4165], ["Si", 0.0, 0.8333, 0.4165], ["Si", 0.0, 0.3333, 0.4165], ["C", 1.0, 0.5, 0.4035], ["C", 0.1667, 0.8333, 0.4035], ["C", 0.0, 0.0, 0.4035], ["C", 0.1667, 0.3333, 0.4035], ["C", 0.3333, 0.6667, 0.4035], ["C", 0.3333, 0.1667, 0.4035], ["C", 0.5, 0.5, 0.4035], ["C", 0.6667, 0.8333, 0.4035], ["C", 0.5, 1.0, 0.4035], ["C", 0.6667, 0.3333, 0.4035], ["C", 0.8333, 0.6667, 0.4035], ["C", 0.8333, 0.1667, 0.4035], ["Si", 1.0, 0.5, 0.3637], ["Si", 0.1667, 0.8333, 0.3637], ["Si", 0.0, 0.0, 0.3637], ["Si", 0.1667, 0.3333, 0.3637], ["Si", 0.3333, 0.6667, 0.3637], ["Si", 0.3333, 0.1667, 0.3637], ["Si", 0.5, 0.5, 0.3637], ["Si", 0.6667, 0.8333, 0.3637], ["Si", 0.5, 1.0, 0.3637], ["Si", 0.6667, 0.3333, 0.3637], ["Si", 0.8333, 0.6667, 0.3637], ["Si", 0.8333, 0.1667, 0.3637], ["C", 0.1667, 0.6667, 0.3505], ["C", 0.3333, 0.0, 0.3505], ["C", 0.1667, 0.1667, 0.3505], ["C", 0.3333, 0.5, 0.3505], ["C", 0.5, 0.8333, 0.3505], ["C", 0.5, 0.3333, 0.3505], ["C", 0.6667, 0.6667, 0.3505], ["C", 0.8333, 0.0, 0.3505], ["C", 0.6667, 0.1667, 0.3505], ["C", 0.8333, 0.5, 0.3505], ["C", 0.0, 0.8333, 0.3505], ["C", 0.0, 0.3333, 0.3505], ["H", 0.1667, 0.6667, 0.328], ["H", 0.3333, 0.0, 0.328], ["H", 0.1667, 0.1667, 0.328], ["H", 0.3333, 0.5, 0.328], ["H", 0.5, 0.8333, 0.328], ["H", 0.5, 0.3333, 0.328], ["H", 0.6667, 0.6667, 0.328], ["H", 0.8333, 0.0, 0.328], ["H", 0.6667, 0.1667, 0.328], ["H", 0.8333, 0.5, 0.328], ["H", 0.0, 0.8333, 0.328], ["H", 0.0, 0.3333, 0.328], ["Si", 0.9874, 0.4908, 0.999], ["Si", 0.1629, 0.8282, 0.9998], ["Si", 0.9962, 0.996, 0.0003], ["Si", 0.1622, 0.3294, 0.9991], ["Si", 0.3298, 0.6639, 0.9999], ["Si", 0.3351, 0.17, 0.9993], ["Si", 0.4975, 0.5006, 0.0021], ["Si", 0.6653, 0.8328, 0.0002], ["Si", 0.4963, 0.9952, 0.9975], ["Si", 0.6613, 0.3355, 0.0011], ["Si", 0.8298, 0.6685, 0.9996], ["Si", 0.8317, 0.165, 0.0004], ["C", 0.1595, 0.6597, 0.0125], ["C", 0.3316, 0.9992, 0.0117], ["C", 0.1649, 0.1641, 0.0121], ["C", 0.3282, 0.497, 0.013], ["C", 0.4981, 0.8322, 0.0127], ["C", 0.4964, 0.3328, 0.015], ["C", 0.6648, 0.6673, 0.0139], ["C", 0.8314, 0.9995, 0.0137], ["C", 0.6625, 0.1654, 0.0117], ["C", 0.8289, 0.5013, 0.0131], ["C", 0.9985, 0.8311, 0.0133], ["C", 0.9977, 0.3315, 0.0132], ["Si", 0.1649, 0.6649, 0.0524], ["Si", 0.3334, 0.0001, 0.0521], ["Si", 0.1665, 0.1662, 0.0524], ["Si", 0.332, 0.4994, 0.0528], ["Si", 0.4999, 0.8335, 0.0525], ["Si", 0.4993, 0.333, 0.0536], ["Si", 0.6667, 0.667, 0.0531], ["Si", 0.833, 0.0, 0.053], ["Si", 0.6653, 0.1658, 0.0523], ["Si", 0.8329, 0.5008, 0.0528], ["Si", 0.9999, 0.8328, 0.0528], ["Si", 0.0001, 0.3334, 0.0527], ["C", 0.1667, 0.5, 0.0659], ["C", 0.3333, 0.8333, 0.0659], ["C", 0.1667, 1.0, 0.0659], ["C", 0.3333, 0.3333, 0.0659], ["C", 0.5, 0.6667, 0.0659], ["C", 0.5, 0.1667, 0.0659], ["C", 0.6667, 0.5, 0.0659], ["C", 0.8333, 0.8333, 0.0659], ["C", 0.6667, 1.0, 0.0659], ["C", 0.8333, 0.3333, 0.0659], ["C", 0.0, 0.6667, 0.0659], ["C", 0.0, 0.1667, 0.0659], ["Si", 0.1667, 0.5, 0.1057], ["Si", 0.3333, 0.8333, 0.1057], ["Si", 0.1667, 1.0, 0.1057], ["Si", 0.3333, 0.3333, 0.1057], ["Si", 0.5, 0.6667, 0.1057], ["Si", 0.5, 0.1667, 0.1057], ["Si", 0.6667, 0.5, 0.1057], ["Si", 0.8333, 0.8333, 0.1057], ["Si", 0.6667, 1.0, 0.1057], ["Si", 0.8333, 0.3333, 0.1057], ["Si", 0.0, 0.6667, 0.1057], ["Si", 0.0, 0.1667, 0.1057], ["C", 0.1667, 0.6667, 0.1189], ["C", 0.3333, 0.0, 0.1189], ["C", 0.1667, 0.1667, 0.1189], ["C", 0.3333, 0.5, 0.1189], ["C", 0.5, 0.8333, 0.1189], ["C", 0.5, 0.3333, 0.1189], ["C", 0.6667, 0.6667, 0.1189], ["C", 0.8333, 0.0, 0.1189], ["C", 0.6667, 0.1667, 0.1189], ["C", 0.8333, 0.5, 0.1189], ["C", 0.0, 0.8333, 0.1189], ["C", 0.0, 0.3333, 0.1189], ["Si", 0.1667, 0.6667, 0.1585], ["Si", 0.3333, 0.0, 0.1585], ["Si", 0.1667, 0.1667, 0.1585], ["Si", 0.3333, 0.5, 0.1585], ["Si", 0.5, 0.8333, 0.1585], ["Si", 0.5, 0.3333, 0.1585], ["Si", 0.6667, 0.6667, 0.1585], ["Si", 0.8333, 0.0, 0.1585], ["Si", 0.6667, 0.1667, 0.1585], ["Si", 0.8333, 0.5, 0.1585], ["Si", 0.0, 0.8333, 0.1585], ["Si", 0.0, 0.3333, 0.1585], ["C", 1.0, 0.5, 0.1716], ["C", 0.1667, 0.8333, 0.1716], ["C", 0.0, 0.0, 0.1716], ["C", 0.1667, 0.3333, 0.1716], ["C", 0.3333, 0.6667, 0.1716], ["C", 0.3333, 0.1667, 0.1716], ["C", 0.5, 0.5, 0.1716], ["C", 0.6667, 0.8333, 0.1716], ["C", 0.5, 1.0, 0.1716], ["C", 0.6667, 0.3333, 0.1716], ["C", 0.8333, 0.6667, 0.1716], ["C", 0.8333, 0.1667, 0.1716], ["Si", 1.0, 0.5, 0.2113], ["Si", 0.1667, 0.8333, 0.2113], ["Si", 0.0, 0.0, 0.2113], ["Si", 0.1667, 0.3333, 0.2113], ["Si", 0.3333, 0.6667, 0.2113], ["Si", 0.3333, 0.1667, 0.2113], ["Si", 0.5, 0.5, 0.2113], ["Si", 0.6667, 0.8333, 0.2113], ["Si", 0.5, 1.0, 0.2113], ["Si", 0.6667, 0.3333, 0.2113], ["Si", 0.8333, 0.6667, 0.2113], ["Si", 0.8333, 0.1667, 0.2113], ["C", 0.1667, 0.6667, 0.2246], ["C", 0.3333, 0.0, 0.2246], ["C", 0.1667, 0.1667, 0.2246], ["C", 0.3333, 0.5, 0.2246], ["C", 0.5, 0.8333, 0.2246], ["C", 0.5, 0.3333, 0.2246], ["C", 0.6667, 0.6667, 0.2246], ["C", 0.8333, 0.0, 0.2246], ["C", 0.6667, 0.1667, 0.2246], ["C", 0.8333, 0.5, 0.2246], ["C", 0.0, 0.8333, 0.2246], ["C", 0.0, 0.3333, 0.2246], ["H", 0.1667, 0.6667, 0.247], ["H", 0.3333, 0.0, 0.247], ["H", 0.1667, 0.1667, 0.247], ["H", 0.3333, 0.5, 0.247], ["H", 0.5, 0.8333, 0.247], ["H", 0.5, 0.3333, 0.247], ["H", 0.6667, 0.6667, 0.247], ["H", 0.8333, 0.0, 0.247], ["H", 0.6667, 0.1667, 0.247], ["H", 0.8333, 0.5, 0.247], ["H", 0.0, 0.8333, 0.247], ["H", 0.0, 0.3333, 0.247], ["O", 0.0136, 0.5075, 0.6076], ["O", 0.3969, 0.4189, 0.8694], ["Ta", 0.6259, 0.5761, 0.7753], ["O", 0.4476, 0.7279, 0.8476], ["Ta", 0.2698, 0.0079, 0.8809], ["O", 0.7644, 0.8403, 0.6749], ["O", 0.195, 0.3419, 0.8169], ["Si", 0.3905, 0.6788, 0.6894], ["O", 0.818, 0.197, 0.608], ["O", 0.342, 0.6327, 0.7941], ["O", 0.5103, 0.1083, 0.7702], ["O", 0.9937, 0.8368, 0.6526], ["O", 0.5114, 0.9075, 0.8039], ["O", 0.1719, 0.3704, 0.61], ["Ta", 0.2886, 0.6195, 0.7552], ["O", 0.8309, 0.8945, 0.8551], ["O", 0.6844, 0.678, 0.7397], ["O", 0.9297, 0.7911, 0.7086], ["O", 0.3067, 0.9519, 0.9174], ["Si", 0.6598, 0.3975, 0.6738], ["Si", 0.2731, 0.3048, 0.7911], ["O", 0.0415, 0.898, 0.8183], ["O", 0.2195, 0.6603, 0.9145], ["O", 0.723, 0.2376, 0.9262], ["Ta", 0.5558, 0.2456, 0.7402], ["O", 0.371, 0.8229, 0.7557], ["Si", 0.871, 0.3091, 0.9452], ["O", 0.311, 0.1843, 0.8964], ["O", 0.5157, 0.3523, 0.6547], ["Ta", 0.6658, 0.1474, 0.6368], ["O", 0.2558, 0.8217, 0.8655], ["O", 0.1698, 0.8155, 0.9656], ["O", 0.1896, 0.3037, 0.7617], ["O", 0.3869, 0.2655, 0.7379], ["Ta", 0.9509, 0.4079, 0.7274], ["O", 0.941, 0.4544, 0.9655], ["Si", 0.2985, 0.3493, 0.7344], ["O", 0.4748, 0.8536, 0.6924], ["O", 0.2681, 0.3907, 0.9151], ["Ta", 0.9258, 0.9946, 0.8893], ["O", 0.506, 0.4843, 0.6086], ["O", 0.7139, 0.8583, 0.6129], ["O", 0.8273, 0.6913, 0.9652], ["Ta", 0.844, 0.8522, 0.8159], ["O", 0.0036, 0.3462, 0.9241], ["Si", 0.0138, 0.7396, 0.6277], ["O", 0.6463, 0.3495, 0.9669], ["O", 0.6125, 0.7246, 0.8054], ["Ta", 0.1633, 0.5178, 0.6326], ["O", 0.4822, 0.8488, 0.9079], ["O", 0.7552, 0.0552, 0.6532], ["O", 0.3118, 0.6286, 0.6599], ["Si", 0.4223, 0.9717, 0.6893], ["O", 0.155, 0.8317, 0.6084], ["O", 0.2715, 0.9144, 0.796], ["O", 0.2388, 0.8789, 0.6903], ["Ta", 0.8642, 0.9627, 0.6436], ["O", 0.0388, 0.1274, 0.92], ["O", 0.0572, 0.1886, 0.867], ["Si", 0.3847, 0.3533, 0.901], ["O", 0.9942, 0.0129, 0.611], ["O", 0.2674, 0.6188, 0.7142], ["Ta", 0.0415, 0.7471, 0.6858], ["O", 0.3534, 0.1957, 0.6096], ["O", 0.3983, 0.5244, 0.7438], ["O", 0.5156, 0.0958, 0.8789], ["O", 0.4933, 0.0606, 0.6609], ["O", 0.2454, 0.144, 0.794], ["Si", 0.8297, 0.8366, 0.9522], ["O", 0.3645, 0.205, 0.965], ["Si", 0.2106, 0.0047, 0.8129], ["O", 0.4817, 0.9726, 0.9631], ["O", 0.0168, 0.1088, 0.668], ["O", 0.6874, 0.8359, 0.966], ["O", 0.8656, 0.9963, 0.7957], ["O", 0.3135, 0.6589, 0.6081], ["O", 0.7567, 0.5766, 0.674], ["O", 0.7993, 0.668, 0.7943], ["Si", 0.4203, 0.9446, 0.7815], ["O", 0.2234, 0.3159, 0.7036], ["Si", 0.4788, 0.7485, 0.814], ["O", 0.5271, 0.023, 0.6089], ["Si", 0.076, 0.2605, 0.6844], ["O", 0.8382, 0.1733, 0.9662], ["O", 0.0823, 0.5055, 0.7573], ["Ta", 0.2056, 0.3608, 0.8555], ["O", 0.3302, 0.6734, 0.9661], ["O", 0.8644, 0.6695, 0.6097], ["O", 0.636, 0.3212, 0.6088], ["O", 0.0553, 0.6469, 0.6503], ["Si", 0.1152, 0.2897, 0.9317], ["Si", 0.497, 0.3388, 0.6214], ["O", 0.1855, 0.5167, 0.8661], ["O", 0.9678, 0.2627, 0.7091], ["Ta", 0.3244, 0.713, 0.8796], ["Ta", 0.7111, 0.6885, 0.6998], ["O", 0.0706, 0.9367, 0.8837], ["O", 0.5121, 0.6285, 0.693], ["O", 0.2928, 0.0693, 0.8424], ["O", 0.1545, 0.3172, 0.965], ["O", 0.7709, 0.0561, 0.8896], ["O", 0.7705, 0.2976, 0.7404], ["O", 0.4774, 0.0815, 0.7152], ["O", 0.0807, 0.3757, 0.6619], ["O", 0.5225, 0.3935, 0.9209], ["Ta", 0.3115, 0.8122, 0.9416], ["Ta", 0.6162, 0.0606, 0.9046], ["O", 0.8282, 0.8507, 0.9187], ["O", 0.4417, 0.43, 0.7929], ["O", 0.9744, 0.9732, 0.9664], ["O", 0.4994, 0.4913, 0.968], ["O", 0.6217, 0.3698, 0.7062], ["Si", 0.5082, 0.3565, 0.9541], ["O", 0.9763, 0.5614, 0.7047], ["O", 0.7445, 0.3222, 0.66], ["O", 0.6439, 0.4212, 0.7634]]}, "structure_after_r2scan": {"lattice_angstrom": [[9.228, 5.328, 0.0], [-9.228, 5.328, 0.0], [0.0, 0.0, 47.654]], "sites_fractional": [["Si", 0.0033, 0.5008, 0.5736], ["Si", 0.1674, 0.8349, 0.574], ["Si", 0.0005, 0.0045, 0.5766], ["Si", 0.1694, 0.3398, 0.5755], ["Si", 0.334, 0.6686, 0.5745], ["Si", 0.3349, 0.1699, 0.5749], ["Si", 0.5027, 0.5016, 0.5743], ["Si", 0.6773, 0.8395, 0.5788], ["Si", 0.5051, 0.0031, 0.575], ["Si", 0.6644, 0.3316, 0.5734], ["Si", 0.8396, 0.6675, 0.5754], ["Si", 0.8334, 0.1736, 0.5745], ["C", 0.1683, 0.6697, 0.5608], ["C", 0.3356, 0.0022, 0.5628], ["C", 0.1678, 0.1699, 0.5633], ["C", 0.337, 0.503, 0.5618], ["C", 0.5055, 0.8349, 0.5638], ["C", 0.5005, 0.3348, 0.5606], ["C", 0.6718, 0.6702, 0.5638], ["C", 0.8356, 0.0051, 0.5628], ["C", 0.6667, 0.1686, 0.5605], ["C", 0.8338, 0.4991, 0.5621], ["C", 0.0011, 0.8375, 0.562], ["C", 0.0026, 0.335, 0.5612], ["Si", 0.1669, 0.6671, 0.5218], ["Si", 0.3338, 0.0004, 0.5225], ["Si", 0.1664, 0.1671, 0.5228], ["Si", 0.3338, 0.5002, 0.5223], ["Si", 0.5017, 0.8335, 0.5231], ["Si", 0.4998, 0.3333, 0.5217], ["Si", 0.6677, 0.6679, 0.523], ["Si", 0.8333, 0.0005, 0.5229], ["Si", 0.6665, 0.1669, 0.5217], ["Si", 0.8331, 0.4996, 0.5222], ["Si", 0.9997, 0.8342, 0.5224], ["Si", 0.0005, 0.3332, 0.522], ["C", 0.1667, 0.5, 0.5091], ["C", 0.3333, 0.8333, 0.5091], ["C", 0.1667, 1.0, 0.5091], ["C", 0.3333, 0.3333, 0.5091], ["C", 0.5, 0.6667, 0.5091], ["C", 0.5, 0.1667, 0.5091], ["C", 0.6667, 0.5, 0.5091], ["C", 0.8333, 0.8333, 0.5091], ["C", 0.6667, 1.0, 0.5091], ["C", 0.8333, 0.3333, 0.5091], ["C", 0.0, 0.6667, 0.5091], ["C", 0.0, 0.1667, 0.5091], ["Si", 0.1667, 0.5, 0.4694], ["Si", 0.3333, 0.8333, 0.4694], ["Si", 0.1667, 1.0, 0.4694], ["Si", 0.3333, 0.3333, 0.4694], ["Si", 0.5, 0.6667, 0.4694], ["Si", 0.5, 0.1667, 0.4694], ["Si", 0.6667, 0.5, 0.4694], ["Si", 0.8333, 0.8333, 0.4694], ["Si", 0.6667, 1.0, 0.4694], ["Si", 0.8333, 0.3333, 0.4694], ["Si", 0.0, 0.6667, 0.4694], ["Si", 0.0, 0.1667, 0.4694], ["C", 0.1667, 0.6667, 0.4562], ["C", 0.3333, 0.0, 0.4562], ["C", 0.1667, 0.1667, 0.4562], ["C", 0.3333, 0.5, 0.4562], ["C", 0.5, 0.8333, 0.4562], ["C", 0.5, 0.3333, 0.4562], ["C", 0.6667, 0.6667, 0.4562], ["C", 0.8333, 0.0, 0.4562], ["C", 0.6667, 0.1667, 0.4562], ["C", 0.8333, 0.5, 0.4562], ["C", 0.0, 0.8333, 0.4562], ["C", 0.0, 0.3333, 0.4562], ["Si", 0.1667, 0.6667, 0.4165], ["Si", 0.3333, 0.0, 0.4165], ["Si", 0.1667, 0.1667, 0.4165], ["Si", 0.3333, 0.5, 0.4165], ["Si", 0.5, 0.8333, 0.4165], ["Si", 0.5, 0.3333, 0.4165], ["Si", 0.6667, 0.6667, 0.4165], ["Si", 0.8333, 0.0, 0.4165], ["Si", 0.6667, 0.1667, 0.4165], ["Si", 0.8333, 0.5, 0.4165], ["Si", 0.0, 0.8333, 0.4165], ["Si", 0.0, 0.3333, 0.4165], ["C", 1.0, 0.5, 0.4035], ["C", 0.1667, 0.8333, 0.4035], ["C", 0.0, 0.0, 0.4035], ["C", 0.1667, 0.3333, 0.4035], ["C", 0.3333, 0.6667, 0.4035], ["C", 0.3333, 0.1667, 0.4035], ["C", 0.5, 0.5, 0.4035], ["C", 0.6667, 0.8333, 0.4035], ["C", 0.5, 1.0, 0.4035], ["C", 0.6667, 0.3333, 0.4035], ["C", 0.8333, 0.6667, 0.4035], ["C", 0.8333, 0.1667, 0.4035], ["Si", 1.0, 0.5, 0.3637], ["Si", 0.1667, 0.8333, 0.3637], ["Si", 0.0, 0.0, 0.3637], ["Si", 0.1667, 0.3333, 0.3637], ["Si", 0.3333, 0.6667, 0.3637], ["Si", 0.3333, 0.1667, 0.3637], ["Si", 0.5, 0.5, 0.3637], ["Si", 0.6667, 0.8333, 0.3637], ["Si", 0.5, 1.0, 0.3637], ["Si", 0.6667, 0.3333, 0.3637], ["Si", 0.8333, 0.6667, 0.3637], ["Si", 0.8333, 0.1667, 0.3637], ["C", 0.1667, 0.6667, 0.3505], ["C", 0.3333, 0.0, 0.3505], ["C", 0.1667, 0.1667, 0.3505], ["C", 0.3333, 0.5, 0.3505], ["C", 0.5, 0.8333, 0.3505], ["C", 0.5, 0.3333, 0.3505], ["C", 0.6667, 0.6667, 0.3505], ["C", 0.8333, 0.0, 0.3505], ["C", 0.6667, 0.1667, 0.3505], ["C", 0.8333, 0.5, 0.3505], ["C", 0.0, 0.8333, 0.3505], ["C", 0.0, 0.3333, 0.3505], ["H", 0.1667, 0.6667, 0.328], ["H", 0.3333, 0.0, 0.328], ["H", 0.1667, 0.1667, 0.328], ["H", 0.3333, 0.5, 0.328], ["H", 0.5, 0.8333, 0.328], ["H", 0.5, 0.3333, 0.328], ["H", 0.6667, 0.6667, 0.328], ["H", 0.8333, 0.0, 0.328], ["H", 0.6667, 0.1667, 0.328], ["H", 0.8333, 0.5, 0.328], ["H", 0.0, 0.8333, 0.328], ["H", 0.0, 0.3333, 0.328], ["Si", 0.9872, 0.488, 0.9986], ["Si", 0.1642, 0.8291, 0.9998], ["Si", 0.996, 0.9941, 0.0006], ["Si", 0.1625, 0.3275, 0.9992], ["Si", 0.3309, 0.6631, 0.9999], ["Si", 0.3354, 0.1688, 0.9994], ["Si", 0.4986, 0.4995, 0.0021], ["Si", 0.6663, 0.8306, 0.0003], ["Si", 0.4981, 0.9941, 0.998], ["Si", 0.6619, 0.3333, 0.0012], ["Si", 0.8305, 0.6653, 0.0004], ["Si", 0.8318, 0.1633, 0.0004], ["C", 0.1599, 0.6591, 0.0118], ["C", 0.3326, 0.9986, 0.0117], ["C", 0.165, 0.1625, 0.0121], ["C", 0.3289, 0.4962, 0.0127], ["C", 0.4989, 0.8303, 0.0127], ["C", 0.4971, 0.3317, 0.0149], ["C", 0.6651, 0.6653, 0.0141], ["C", 0.8314, 0.9983, 0.0137], ["C", 0.6634, 0.1641, 0.0119], ["C", 0.8298, 0.4988, 0.0131], ["C", 0.9996, 0.8299, 0.0135], ["C", 0.9983, 0.33, 0.0131], ["Si", 0.1647, 0.6645, 0.0522], ["Si", 0.3335, 0.0001, 0.0521], ["Si", 0.1664, 0.1658, 0.0524], ["Si", 0.3321, 0.4993, 0.0526], ["Si", 0.5002, 0.833, 0.0525], ["Si", 0.4994, 0.3328, 0.0535], ["Si", 0.6665, 0.6665, 0.0532], ["Si", 0.8329, 0.9999, 0.0529], ["Si", 0.6655, 0.1656, 0.0523], ["Si", 0.833, 0.5003, 0.0528], ["Si", 0.0002, 0.8326, 0.0529], ["Si", 0.0001, 0.3331, 0.0526], ["C", 0.1667, 0.5, 0.0659], ["C", 0.3333, 0.8333, 0.0659], ["C", 0.1667, 1.0, 0.0659], ["C", 0.3333, 0.3333, 0.0659], ["C", 0.5, 0.6667, 0.0659], ["C", 0.5, 0.1667, 0.0659], ["C", 0.6667, 0.5, 0.0659], ["C", 0.8333, 0.8333, 0.0659], ["C", 0.6667, 1.0, 0.0659], ["C", 0.8333, 0.3333, 0.0659], ["C", 0.0, 0.6667, 0.0659], ["C", 0.0, 0.1667, 0.0659], ["Si", 0.1667, 0.5, 0.1057], ["Si", 0.3333, 0.8333, 0.1057], ["Si", 0.1667, 1.0, 0.1057], ["Si", 0.3333, 0.3333, 0.1057], ["Si", 0.5, 0.6667, 0.1057], ["Si", 0.5, 0.1667, 0.1057], ["Si", 0.6667, 0.5, 0.1057], ["Si", 0.8333, 0.8333, 0.1057], ["Si", 0.6667, 1.0, 0.1057], ["Si", 0.8333, 0.3333, 0.1057], ["Si", 0.0, 0.6667, 0.1057], ["Si", 0.0, 0.1667, 0.1057], ["C", 0.1667, 0.6667, 0.1189], ["C", 0.3333, 0.0, 0.1189], ["C", 0.1667, 0.1667, 0.1189], ["C", 0.3333, 0.5, 0.1189], ["C", 0.5, 0.8333, 0.1189], ["C", 0.5, 0.3333, 0.1189], ["C", 0.6667, 0.6667, 0.1189], ["C", 0.8333, 0.0, 0.1189], ["C", 0.6667, 0.1667, 0.1189], ["C", 0.8333, 0.5, 0.1189], ["C", 0.0, 0.8333, 0.1189], ["C", 0.0, 0.3333, 0.1189], ["Si", 0.1667, 0.6667, 0.1585], ["Si", 0.3333, 0.0, 0.1585], ["Si", 0.1667, 0.1667, 0.1585], ["Si", 0.3333, 0.5, 0.1585], ["Si", 0.5, 0.8333, 0.1585], ["Si", 0.5, 0.3333, 0.1585], ["Si", 0.6667, 0.6667, 0.1585], ["Si", 0.8333, 0.0, 0.1585], ["Si", 0.6667, 0.1667, 0.1585], ["Si", 0.8333, 0.5, 0.1585], ["Si", 0.0, 0.8333, 0.1585], ["Si", 0.0, 0.3333, 0.1585], ["C", 1.0, 0.5, 0.1716], ["C", 0.1667, 0.8333, 0.1716], ["C", 0.0, 0.0, 0.1716], ["C", 0.1667, 0.3333, 0.1716], ["C", 0.3333, 0.6667, 0.1716], ["C", 0.3333, 0.1667, 0.1716], ["C", 0.5, 0.5, 0.1716], ["C", 0.6667, 0.8333, 0.1716], ["C", 0.5, 1.0, 0.1716], ["C", 0.6667, 0.3333, 0.1716], ["C", 0.8333, 0.6667, 0.1716], ["C", 0.8333, 0.1667, 0.1716], ["Si", 1.0, 0.5, 0.2113], ["Si", 0.1667, 0.8333, 0.2113], ["Si", 0.0, 0.0, 0.2113], ["Si", 0.1667, 0.3333, 0.2113], ["Si", 0.3333, 0.6667, 0.2113], ["Si", 0.3333, 0.1667, 0.2113], ["Si", 0.5, 0.5, 0.2113], ["Si", 0.6667, 0.8333, 0.2113], ["Si", 0.5, 1.0, 0.2113], ["Si", 0.6667, 0.3333, 0.2113], ["Si", 0.8333, 0.6667, 0.2113], ["Si", 0.8333, 0.1667, 0.2113], ["C", 0.1667, 0.6667, 0.2246], ["C", 0.3333, 0.0, 0.2246], ["C", 0.1667, 0.1667, 0.2246], ["C", 0.3333, 0.5, 0.2246], ["C", 0.5, 0.8333, 0.2246], ["C", 0.5, 0.3333, 0.2246], ["C", 0.6667, 0.6667, 0.2246], ["C", 0.8333, 0.0, 0.2246], ["C", 0.6667, 0.1667, 0.2246], ["C", 0.8333, 0.5, 0.2246], ["C", 0.0, 0.8333, 0.2246], ["C", 0.0, 0.3333, 0.2246], ["H", 0.1667, 0.6667, 0.247], ["H", 0.3333, 0.0, 0.247], ["H", 0.1667, 0.1667, 0.247], ["H", 0.3333, 0.5, 0.247], ["H", 0.5, 0.8333, 0.247], ["H", 0.5, 0.3333, 0.247], ["H", 0.6667, 0.6667, 0.247], ["H", 0.8333, 0.0, 0.247], ["H", 0.6667, 0.1667, 0.247], ["H", 0.8333, 0.5, 0.247], ["H", 0.0, 0.8333, 0.247], ["H", 0.0, 0.3333, 0.247], ["O", 0.0149, 0.5042, 0.6077], ["O", 0.3948, 0.4093, 0.8693], ["Ta", 0.6263, 0.5626, 0.7758], ["O", 0.4378, 0.7042, 0.8475], ["Ta", 0.2707, 0.9965, 0.8808], ["O", 0.7666, 0.8326, 0.675], ["O", 0.1949, 0.3329, 0.8183], ["Si", 0.3944, 0.6653, 0.6894], ["O", 0.8187, 0.1937, 0.608], ["O", 0.3446, 0.6151, 0.794], ["O", 0.5128, 0.0919, 0.7703], ["O", 0.9949, 0.8265, 0.653], ["O", 0.5083, 0.8898, 0.8044], ["O", 0.1713, 0.3648, 0.6097], ["Ta", 0.2896, 0.6011, 0.7554], ["O", 0.8353, 0.8822, 0.8564], ["O", 0.6898, 0.6696, 0.7405], ["O", 0.935, 0.785, 0.7084], ["O", 0.3695, 0.9764, 0.916], ["Si", 0.6553, 0.3867, 0.6741], ["Si", 0.2728, 0.2953, 0.7926], ["O", 0.0426, 0.8799, 0.8195], ["O", 0.2075, 0.6718, 0.9144], ["O", 0.723, 0.2339, 0.925], ["Ta", 0.5567, 0.2303, 0.7406], ["O", 0.3671, 0.8044, 0.7564], ["Si", 0.8686, 0.3027, 0.9447], ["O", 0.3214, 0.1769, 0.896], ["O", 0.5134, 0.3442, 0.6546], ["Ta", 0.6667, 0.1408, 0.6366], ["O", 0.2659, 0.8181, 0.8651], ["O", 0.1758, 0.8231, 0.9649], ["O", 0.195, 0.3005, 0.7627], ["O", 0.3833, 0.2443, 0.7394], ["Ta", 0.9538, 0.399, 0.7273], ["O", 0.9404, 0.4487, 0.9651], ["Si", 0.303, 0.3358, 0.7353], ["O", 0.4775, 0.8395, 0.6931], ["O", 0.2657, 0.3779, 0.9146], ["Ta", 0.9184, 0.9848, 0.8913], ["O", 0.5065, 0.4809, 0.6087], ["O", 0.7138, 0.8535, 0.613], ["O", 0.8291, 0.6841, 0.966], ["Ta", 0.8452, 0.8358, 0.8175], ["O", 0.0027, 0.3357, 0.9241], ["Si", 0.0151, 0.7313, 0.6278], ["O", 0.6466, 0.3455, 0.9669], ["O", 0.6138, 0.7113, 0.8066], ["Ta", 0.165, 0.5116, 0.6325], ["O", 0.4811, 0.8224, 0.9062], ["O", 0.7595, 0.0506, 0.653], ["O", 0.3167, 0.6194, 0.6597], ["Si", 0.4265, 0.9583, 0.6897], ["O", 0.155, 0.8274, 0.6085], ["O", 0.2734, 0.9063, 0.7963], ["O", 0.2444, 0.8693, 0.6906], ["Ta", 0.8656, 0.9557, 0.6437], ["O", 0.0425, 0.1168, 0.9211], ["O", 0.0554, 0.1745, 0.8683], ["Si", 0.3866, 0.3446, 0.9009], ["O", 0.9955, 0.0077, 0.6111], ["O", 0.2718, 0.6008, 0.7143], ["Ta", 0.0468, 0.7397, 0.686], ["O", 0.3527, 0.193, 0.6095], ["O", 0.4075, 0.5113, 0.7442], ["O", 0.5476, 0.0947, 0.8747], ["O", 0.4966, 0.0479, 0.6613], ["O", 0.2372, 0.1311, 0.7949], ["Si", 0.8304, 0.8277, 0.9529], ["O", 0.3647, 0.2035, 0.965], ["Si", 0.21, 0.9933, 0.8135], ["O", 0.4866, 0.9708, 0.9637], ["O", 0.0192, 0.0995, 0.6684], ["O", 0.6881, 0.8293, 0.966], ["O", 0.8687, 0.9799, 0.7973], ["O", 0.3131, 0.6544, 0.6083], ["O", 0.7554, 0.5654, 0.6752], ["O", 0.7984, 0.6521, 0.7952], ["Si", 0.4193, 0.9284, 0.7818], ["O", 0.2268, 0.302, 0.7045], ["Si", 0.4768, 0.7311, 0.8146], ["O", 0.5269, 0.0192, 0.6089], ["Si", 0.0812, 0.252, 0.6848], ["O", 0.836, 0.1686, 0.9661], ["O", 0.0836, 0.4927, 0.7576], ["Ta", 0.2009, 0.35, 0.8571], ["O", 0.3325, 0.6734, 0.9656], ["O", 0.8658, 0.6649, 0.6098], ["O", 0.6354, 0.317, 0.6088], ["O", 0.0583, 0.6393, 0.6503], ["Si", 0.1142, 0.28, 0.9322], ["Si", 0.4968, 0.3348, 0.6212], ["O", 0.1773, 0.5023, 0.8685], ["O", 0.9718, 0.2548, 0.709], ["Ta", 0.3242, 0.7017, 0.8804], ["Ta", 0.7165, 0.6824, 0.7004], ["O", 0.079, 0.9259, 0.8864], ["O", 0.5168, 0.6167, 0.693], ["O", 0.294, 0.0615, 0.8429], ["O", 0.1562, 0.3146, 0.9651], ["O", 0.7664, 0.0314, 0.8959], ["O", 0.7718, 0.2892, 0.7398], ["O", 0.4824, 0.0669, 0.7157], ["O", 0.09, 0.3686, 0.6623], ["O", 0.5241, 0.3911, 0.921], ["Ta", 0.314, 0.8106, 0.9423], ["Ta", 0.602, 0.0495, 0.9058], ["O", 0.8331, 0.8336, 0.9194], ["O", 0.4431, 0.4154, 0.794], ["O", 0.9732, 0.9668, 0.9668], ["O", 0.5018, 0.4896, 0.9679], ["O", 0.6123, 0.3526, 0.7062], ["Si", 0.5095, 0.3542, 0.9543], ["O", 0.9817, 0.553, 0.7046], ["O", 0.7423, 0.3142, 0.6601], ["O", 0.643, 0.4081, 0.7635]]}, "definitions": "The barrier for holes is the channel's valence edge less the insulator's, and that for electrons is the insulator's conduction edge less the channel's. By our own rule, the glass's valence edge passes over one filled level for every 20 anions, which in oxides usually puts it 0.2 to 0.7 eV under the highest, and with nitrogen can put it further. Its conduction edge passes over up to as many empty levels that are spread over fewer than ten atoms.", "run_times": ["r²SCAN and HSE06 on the channel's crystal (8 atoms): 8 s on 16 vCPUs (Intel Xeon).", "melt, quench and vibrations of the glass with PET-MAD, 6 runs (104 atoms): 1,718 to 2,191 s each on 4 vCPUs (AMD EPYC).", "r²SCAN relaxation of the glass in the DFT code, 6 runs (104 atoms): 182 to 539 s each on 16 vCPUs (AMD EPYC, Intel Xeon).", "levels of the glass in the DFT code, once with HSE06 and twice with dielectric-dependent PBE0, 6 runs (104 atoms): 229 to 577 s each on 16 vCPUs (AMD EPYC, Intel Xeon).", "melt and quench of the insulator on the channel with PET-MAD, 10 runs (284 atoms): 776 to 1,643 s each on 16 vCPUs (AMD EPYC).", "r²SCAN relaxation of the stack in the DFT code, 10 runs (380 atoms): 164 to 353 s each on 16 vCPUs (AMD EPYC, Intel Xeon)."]}